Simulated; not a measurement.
{"material": "amorphous SiO₂/largely crystalline HfO₂ with an oxide layer of 50% La and 50% Ta", "family": "dipole layers between amorphous silica and largely crystalline hafnia", "design": {"dopant": "La", "codopant": "Ta", "share": 50}, "added_cations_1e14_per_cm2": {"La": 3.63, "Ta": 3.63}, "method": "Learned potentials made this structure. NEP89 quenched the two films, and PET-MAD relaxed them, and then, with every mass set to 25 u, melted the middle of the stack at 5000 K, held it at 3200 K for 4.5 ps, cooled it to 1400 K in 9 ps and then to 100 K, and relaxed it. r²SCAN at 500 eV (PAW, Γ point, dipole correction) then relaxed it for up to 12 steps, towards 0.12 eV/Å. Atoms tagged 0 stayed where the potentials put them, and those tagged 2 moved as one body. The undoped stacks' and crystalline oxides' values were calculated beforehand in the DFT code, with the same PAW files. A threshold shift is the vacuum step of a blank, which is the same stack with a layer of HfO₂, less this stack's.", "check_against_measurements": "This method missed its check: for six elements, differences between mean shifts were 0.32 V off, where 0.25 was allowed and predicting no change gives 0.44. That supports a large change's direction, and not its size. The other quantities are unchecked.", "limits": "There is no silicon channel, gate metal or fixed charge, and the layer was put at the interface by hand. The potentials have no explicit long-range electrostatics. PET-MAD's energies favour large dipoles more than r²SCAN's do, so it probably exaggerates differences between layers. The slab's free faces can set its gap. The melt's height is fixed by an assumed volume for each oxide, which the added thickness mostly repeats.", "note": "This is one small glass. Its step scatters from glass to glass by 0.6 to 1.2 V, depending on the layer, so only the mean of many is a prediction. A state's shares are as the DFT code divides it among the atoms, and another division would give other shares.", "zero_of_the_shifts": "The blank only adds HfO₂ to HfO₂, which should shift nothing, yet its vacuum step lies 0.26 ± 0.05 V from that of the stack with no layer, for an unknown cause. So the zero of these shifts is unsure by about that much, and those from the blank were mostly more negative than the measured ones.", "threshold_shift_of_all_cells_V": {"mean": -0.384, "standard_error": 0.066, "cells": 128, "mean_from_the_stack_with_no_layer": -0.119}, "r2SCAN": {"vacuum_step_hafnia_less_silica_eV": -0.433, "slab_gap_eV": 3.502, "highest_filled_state_shares": {"Si": 0.0, "O": 0.96, "Hf": 0.04, "Ta": 0.0, "La": 0.0}, "lowest_empty_state_shares": {"Si": 0.01, "O": 0.35, "Hf": 0.05, "Ta": 0.56, "La": 0.04}, "threshold_shift_V": -1.094, "largest_force_left_eV_per_angstrom": 0.116, "dopants": {"La": {"effective_coordination_number": 4.59, "oxygen_bond_angstrom": 2.378, "share_of_its_oxygens_on_Si": 0.45, "share_of_its_oxygens_on_Hf": 0.35}, "Ta": {"effective_coordination_number": 4.93, "oxygen_bond_angstrom": 1.926, "share_of_its_oxygens_on_Si": 0.22, "share_of_its_oxygens_on_Hf": 0.5}}, "Si_O_Si_bridges": 43, "oxygens_on_one_Si": 10, "O_O_bonds": 0}, "structure_from_the_learned_potentials": {"cell_angstrom": [10.5, 10.5, 30.0], "elements": "Si O O O O O O O O O Si O Si O O Si Si Si O O O O Si O O O O O Si O O Si O O O Si Si O O O O O O O O Si O Si O O Si Si Si O Si Si Si Si O O Si O O Si O O O Si O O Si O O O Hf Hf Hf O O Hf Hf O O O O Hf O O O Hf O O Hf O O O Hf O O Hf Hf Hf O Hf O O O O Hf O Hf O O O Hf Hf O O O O Hf O Hf O Hf O O O O Hf O O O O O O O Hf O O O O Hf Hf Ta La O O O O O O O O O O O Ta Ta O O O La La Ta La O O", "tags": "101111111000101100001001001001001111110001001000101111111000110011000111211211111111222211121212121221211221222221112122212122121222112111211222111111111111111111111111", "positions_angstrom": [[6.65, 4.282, 11.637], [1.604, 3.578, 8.793], [9.065, 1.496, 9.891], [10.1, 3.703, 10.555], [7.551, 5.512, 12.122], [8.184, 9.613, 9.906], [0.024, 9.022, 12.553], [5.84, 4.624, 10.3], [5.754, 9.488, 10.752], [5.848, 6.997, 9.155], [1.526, 3.075, 7.26], [8.261, 9.441, 5.528], [9.156, 2.519, 11.126], [1.726, 1.472, 7.194], [9.888, 6.584, 12.018], [0.542, 7.748, 11.783], [8.939, 3.014, 6.175], [4.393, 4.19, 7.202], [9.164, 0.213, 7.651], [5.529, 4.785, 6.143], [3.893, 0.739, 10.695], [5.599, 0.946, 6.357], [9.341, 0.075, 6.034], [1.842, 7.084, 12.49], [7.541, 5.536, 7.713], [2.897, 3.779, 6.596], [3.977, 8.371, 12.805], [0.413, 10.182, 5.772], [8.28, 0.438, 8.972], [3.877, 2.774, 14.394], [4.138, 5.215, 8.434], [7.196, 8.347, 6.161], [1.723, 4.853, 11.341], [7.63, 8.067, 11.962], [1.333, 0.04, 10.379], [3.528, 9.7, 13.627], [1.672, 9.168, 9.584], [5.67, 3.902, 12.855], [1.435, 9.415, 8.012], [3.192, 10.084, 6.124], [8.231, 4.339, 5.471], [9.795, 2.072, 12.531], [5.116, 2.912, 7.897], [6.744, 0.899, 8.687], [8.407, 6.67, 9.873], [7.1, 5.345, 6.153], [7.702, 2.66, 7.198], [7.386, 6.855, 8.657], [3.207, 8.806, 10.018], [7.171, 6.848, 5.473], [1.254, 3.678, 10.405], [4.888, 5.815, 9.731], [2.003, 9.917, 16.229], [7.59, 2.983, 11.422], [4.434, 9.888, 9.943], [8.357, 6.728, 11.477], [7.303, 9.495, 11.267], [1.708, 10.411, 6.756], [7.702, 8.119, 7.69], [9.097, 1.572, 5.383], [2.383, 0.864, 11.3], [3.961, 5.856, 13.544], [4.488, 10.1, 8.353], [6.295, 1.896, 7.495], [0.755, 7.984, 10.188], [2.436, 0.168, 12.807], [5.653, 8.899, 6.178], [4.717, 10.113, 6.744], [10.487, 3.394, 6.685], [1.879, 2.368, 11.226], [3.46, 6.887, 12.39], [4.041, 6.412, 10.958], [4.634, 6.035, 24.617], [3.731, 8.102, 20.005], [5.05, 2.735, 19.205], [6.073, 9.538, 23.09], [7.905, 4.591, 15.988], [9.032, 7.829, 18.915], [8.8, 10.067, 20.319], [7.187, 0.707, 20.52], [2.099, 5.88, 16.855], [8.844, 10.163, 17.521], [6.161, 2.574, 20.976], [3.844, 4.451, 19.805], [2.192, 6.037, 24.566], [0.822, 2.538, 23.085], [9.884, 9.537, 24.617], [4.958, 0.788, 22.799], [3.845, 6.754, 17.524], [2.971, 9.893, 19.683], [8.583, 6.026, 20.576], [10.207, 7.788, 22.802], [4.68, 6.515, 19.442], [4.959, 7.786, 22.804], [8.031, 0.922, 15.055], [10.208, 4.288, 22.801], [10.124, 6.043, 19.217], [2.192, 2.538, 24.558], [1.192, 9.964, 20.568], [8.738, 4.286, 24.194], [6.075, 2.537, 23.095], [7.809, 4.064, 20.469], [9.884, 6.037, 24.617], [7.476, 7.783, 20.405], [6.146, 10.252, 16.567], [4.958, 4.286, 22.803], [2.234, 0.785, 22.603], [6.509, 4.195, 18.95], [0.823, 6.038, 23.091], [2.192, 9.541, 24.564], [3.486, 4.285, 24.191], [7.443, 2.54, 24.573], [7.486, 4.283, 22.61], [0.675, 7.222, 17.712], [1.948, 4.238, 20.486], [10.278, 3.337, 17.696], [7.486, 0.792, 22.61], [1.048, 2.534, 20.956], [7.485, 7.787, 22.609], [4.633, 9.536, 24.614], [3.486, 0.785, 24.189], [8.667, 2.157, 20.646], [6.072, 6.036, 23.093], [7.684, 0.107, 12.35], [3.487, 7.786, 24.192], [7.443, 9.54, 24.564], [6.298, 9.433, 20.943], [2.236, 4.289, 22.604], [0.945, 5.911, 20.831], [8.737, 7.786, 24.193], [9.886, 2.536, 24.614], [10.207, 0.786, 22.799], [9.65, 4.056, 19.501], [8.339, 7.785, 16.118], [4.633, 2.534, 24.617], [3.63, 4.63, 16.024], [6.664, 1.409, 18.616], [10.325, 0.949, 20.276], [7.443, 6.038, 24.566], [4.057, 1.033, 19.828], [6.068, 6.27, 20.938], [2.235, 7.787, 22.608], [0.823, 9.537, 23.089], [8.738, 0.787, 24.193], [4.974, 4.584, 14.634], [6.298, 1.58, 13.563], [9.034, 4.532, 14.501], [3.971, 2.412, 17.467], [0.245, 1.579, 18.462], [6.278, 7.536, 18.686], [1.239, 3.579, 16.167], [1.37, 6.182, 15.135], [8.502, 2.748, 16.914], [1.359, 4.722, 18.494], [4.861, 10.482, 13.947], [2.003, 0.985, 15.757], [2.901, 9.171, 15.072], [7.58, 0.865, 16.91], [2.923, 2.654, 15.996], [2.594, 9.747, 17.711], [0.453, 9.414, 16.044], [9.308, 5.252, 17.33], [9.864, 0.204, 13.756], [5.744, 8.017, 16.467], [9.649, 8.409, 17.173], [0.597, 4.863, 13.49], [6.306, 3.324, 15.378], [6.215, 5.844, 15.423]]}, "structure_after_r2SCAN": {"cell_angstrom": [10.5, 10.5, 30.0], "elements": "Si O O O O O O O O O Si O Si O O Si Si Si O O O O Si O O O O O Si O O Si O O O Si Si O O O O O O O O Si O Si O O Si Si Si O Si Si Si Si O O Si O O Si O O O Si O O Si O O O Hf Hf Hf O O Hf Hf O O O O Hf O O O Hf O O Hf O O O Hf O O Hf Hf Hf O Hf O O O O Hf O Hf O O O Hf Hf O O O O Hf O Hf O Hf O O O O Hf O O O O O O O Hf O O O O Hf Hf Ta La O O O O O O O O O O O Ta Ta O O O La La Ta La O O", "tags": "101111111000101100001001001001001111110001001000101111111000110011000111211211111111222211121212121221211221222221112122212122121222112111211222111111111111111111111111", "positions_angstrom": [[6.598, 4.279, 11.618], [1.604, 3.578, 8.793], [9.061, 1.498, 9.889], [10.076, 3.725, 10.532], [7.441, 5.545, 12.113], [8.158, 9.606, 9.89], [-0.096, 9.058, 12.456], [5.83, 4.614, 10.256], [5.702, 9.475, 10.734], [5.848, 6.997, 9.155], [1.526, 3.075, 7.26], [8.261, 9.441, 5.528], [9.135, 2.538, 11.112], [1.726, 1.472, 7.194], [9.804, 6.595, 12.008], [0.439, 7.766, 11.731], [8.939, 3.014, 6.175], [4.393, 4.19, 7.202], [9.164, 0.213, 7.651], [5.529, 4.785, 6.143], [3.845, 0.741, 10.669], [5.599, 0.946, 6.357], [9.341, 0.075, 6.034], [1.756, 7.134, 12.398], [7.541, 5.536, 7.713], [2.897, 3.779, 6.596], [3.916, 8.325, 12.774], [0.413, 10.182, 5.772], [8.28, 0.438, 8.972], [3.678, 2.766, 14.25], [4.138, 5.215, 8.434], [7.196, 8.347, 6.161], [1.709, 4.847, 11.337], [7.555, 8.087, 11.951], [1.287, 0.032, 10.348], [3.447, 9.649, 13.588], [1.621, 9.15, 9.578], [5.562, 3.884, 12.779], [1.435, 9.415, 8.012], [3.192, 10.084, 6.124], [8.231, 4.339, 5.471], [9.79, 2.112, 12.516], [5.116, 2.912, 7.897], [6.744, 0.899, 8.687], [8.392, 6.674, 9.879], [7.1, 5.345, 6.153], [7.702, 2.66, 7.198], [7.386, 6.855, 8.657], [3.159, 8.799, 10.01], [7.171, 6.848, 5.473], [1.234, 3.678, 10.397], [4.884, 5.817, 9.718], [1.808, 9.94, 16.088], [7.574, 3.008, 11.4], [4.384, 9.879, 9.934], [8.275, 6.741, 11.482], [7.249, 9.507, 11.233], [1.708, 10.411, 6.756], [7.702, 8.119, 7.69], [9.097, 1.572, 5.383], [2.33, 0.851, 11.274], [3.8, 5.819, 13.457], [4.488, 10.1, 8.353], [6.295, 1.896, 7.495], [0.672, 7.973, 10.132], [2.394, 0.132, 12.761], [5.653, 8.899, 6.178], [4.717, 10.113, 6.744], [10.487, 3.394, 6.685], [1.828, 2.354, 11.204], [3.35, 6.869, 12.311], [3.996, 6.414, 10.905], [4.379, 6.164, 24.398], [3.488, 8.193, 19.776], [4.801, 2.842, 18.996], [5.818, 9.667, 22.872], [7.693, 4.608, 15.859], [8.782, 7.926, 18.698], [8.528, 10.17, 20.097], [6.924, 0.822, 20.318], [1.895, 5.968, 16.698], [8.712, 10.263, 17.333], [5.909, 2.71, 20.756], [3.602, 4.553, 19.578], [1.938, 6.166, 24.347], [0.568, 2.666, 22.867], [9.63, 9.666, 24.398], [4.703, 0.917, 22.581], [3.626, 6.846, 17.29], [2.732, 9.998, 19.557], [8.315, 6.137, 20.351], [9.952, 7.916, 22.584], [4.455, 6.621, 19.211], [4.704, 7.915, 22.585], [7.842, 0.978, 14.92], [9.954, 4.417, 22.582], [9.874, 6.135, 19.021], [1.938, 2.666, 24.34], [0.93, 10.059, 20.409], [8.484, 4.414, 23.976], [5.821, 2.666, 22.877], [7.56, 4.176, 20.254], [9.63, 6.165, 24.398], [7.223, 7.91, 20.175], [5.968, 10.291, 16.486], [4.704, 4.414, 22.584], [1.979, 0.913, 22.385], [6.27, 4.304, 18.712], [0.569, 6.167, 22.872], [1.938, 9.669, 24.345], [3.231, 4.413, 23.973], [7.189, 2.668, 24.354], [7.232, 4.411, 22.391], [0.456, 7.29, 17.538], [1.718, 4.343, 20.289], [10.08, 3.404, 17.527], [7.231, 0.921, 22.392], [0.789, 2.66, 20.744], [7.23, 7.915, 22.39], [4.379, 9.665, 24.396], [3.232, 0.914, 23.97], [8.417, 2.263, 20.436], [5.818, 6.164, 22.874], [7.606, 0.155, 12.281], [3.233, 7.914, 23.974], [7.188, 9.669, 24.345], [6.032, 9.548, 20.721], [1.981, 4.417, 22.386], [0.705, 6.01, 20.612], [8.483, 7.915, 23.974], [9.632, 2.664, 24.396], [9.952, 0.915, 22.58], [9.4, 4.164, 19.302], [8.132, 7.908, 15.869], [4.379, 2.663, 24.399], [3.398, 4.616, 15.902], [6.436, 1.532, 18.418], [10.067, 1.047, 20.096], [7.189, 6.167, 24.347], [3.856, 1.124, 19.663], [5.805, 6.4, 20.72], [1.981, 7.915, 22.39], [0.568, 9.666, 22.87], [8.484, 0.915, 23.975], [4.78, 4.553, 14.548], [6.109, 1.572, 13.459], [8.803, 4.511, 14.362], [3.679, 2.399, 17.308], [0.043, 1.659, 18.289], [6.038, 7.633, 18.452], [0.975, 3.577, 15.928], [1.18, 6.229, 14.976], [8.314, 2.795, 16.779], [1.128, 4.784, 18.284], [4.8, 10.373, 13.963], [1.768, 0.972, 15.523], [2.787, 9.142, 15.027], [7.389, 0.93, 16.77], [2.666, 2.656, 15.824], [2.326, 9.849, 17.598], [0.277, 9.417, 15.835], [9.1, 5.335, 17.128], [9.728, 0.208, 13.726], [5.504, 8.102, 16.19], [9.424, 8.474, 16.972], [0.423, 4.807, 13.428], [6.091, 3.285, 15.308], [6.011, 5.828, 15.305]]}, "run_times": ["melt and quench of 2 cells with the learned potential PET-MAD, 64 runs (168 atoms): 2,310 to 6,753 s each on 4 vCPUs (AMD EPYC, Intel Xeon).", "r²SCAN relaxation, 128 runs (168 atoms): 128 to 709 s each on 16 vCPUs (AMD EPYC, Intel Xeon).", "HSE06 single point, 4 runs (168 atoms): 451 to 754 s each on 16 vCPUs (AMD EPYC)."]}